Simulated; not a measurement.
{"formula": "CaIrAl", "space_group": "Pnma", "property": "relaxed structure and formation energy", "method": {"name": "r²SCAN", "program": "our DFT code", "known_error": "On alloys and other crystals with few anions or none in our tests, it missed measured formation enthalpies by 0.05 eV per atom and volumes by 1.5% on average. Its competing phases and elements may have used any of our builds. Put on one zero, their energies agreed within 0.13 meV per atom in nine of ten, but about one magnetic run in fifty ended in another state."}, "notes": ["A learned potential took the relaxation's first steps, and DFT finished it. No distortion of lower symmetry was looked for, except any that an order of spins or orbitals brings, so the crystal may be unstable against one.", "The values with spin–orbit coupling rest on a further run, with no atom moved. All the others leave it out. In our tests on six compounds, our DFT code and VASP differed by 0.01 eV per atom on average in the coupling's effect on the formation energy.", "The hull is built from a list of measured and predicted phases of these elements, in the same method. Most of those were relaxed by a learned potential and then loosely by DFT, which in a few left the potential's cell as it was.", "In our tests the cohesive energies of 22 transition metals missed by 0.4 eV per atom on average, and a compound carries its elements' errors in proportion.", "The states at the Fermi level are averaged over about 0.1 eV.", "The formation energy is relative to fcc Ca, fcc Ir and fcc Al."], "structure": {"cell": {"a": 7.171, "b": 4.212, "c": 7.645}, "sites": [["Ca", "4c", 0.0169, 0.25, 0.1765], ["Ir", "4c", 0.2956, 0.25, 0.8867], ["Al", "4c", 0.1482, 0.25, 0.5695]], "relaxed_in": "r²SCAN", "before_relaxation": {"source": "a calculated one from the Open Quantum Materials Database", "space_group": "Pnma", "cell": {"a": 7.193, "b": 4.256, "c": 7.692}, "sites": [["Ca", "4c", 0.0166, 0.25, 0.1777], ["Ir", "4c", 0.2947, 0.25, 0.8873], ["Al", "4c", 0.1497, 0.25, 0.5698]]}}, "values": {"formation_energy_eV_per_atom": -0.728, "energy_above_hull_meV_per_atom": 23, "cohesive_energy_eV_per_atom": 4.99, "band_gap_eV": 0.0, "states_at_fermi_level_per_eV_per_atom": 0.41, "unenhanced_sommerfeld_coefficient_mJ_per_K2_per_mol_of_atoms": 0.96, "density_g_per_cm3": 7.46, "volume_Å3_per_atom": 19.24, "magnetic_order": "none", "formation_energy_with_spin_orbit_eV_per_atom": -0.701, "band_gap_with_spin_orbit_eV": 0.0, "states_at_fermi_level_with_spin_orbit_per_eV_per_atom": 0.43, "dimensions_of_bonding": 3, "is_polar": false, "nearest_neighbours_Å": {"Ir–Al": 2.55, "Ca–Ir": 2.97}, "neighbours": {"Ca": "5 Ir (2 at 2.97, 1 at 2.98 and 2 at 3.11 Å), 6 Al at 3.10 to 3.30 Å and 2 Ca at 3.43 Å", "Ir": "4 Al (1 at 2.55, 2 at 2.56 and 1 at 2.65 Å) and 5 Ca (2 at 2.97, 1 at 2.98 and 2 at 3.11 Å)", "Al": "4 Ir (1 at 2.55, 2 at 2.56 and 1 at 2.65 Å), 6 Ca at 3.10 to 3.30 Å and 2 Al at 3.18 Å"}, "lowest_mixture_of_other_formulas": [{"formula": "Ca2Ir2Al3", "space_group": "C2/m", "share_of_atoms": 0.583, "formation_energy_eV_per_atom": -0.769, "structure_is_from": "Alexandria"}, {"formula": "Ca2Ir2Al", "space_group": "C2/c", "share_of_atoms": 0.417, "formation_energy_eV_per_atom": -0.678, "structure_is_by_analogy": true}], "energy_above_that_mixture_meV_per_atom": 3}, "notes_on_the_results": {"notes": ["The crystal lies 23 meV per atom above another structure of this formula, one from our own calculations in space group P4/nmm. That structure has a formation energy of −0.751 eV per atom and 20.2 Å³ per atom, and is listed with 6 atoms in its primitive cell. On its own mesh of k-points, that structure's gap is zero in r²SCAN.", "The relaxed crystal is itself among the listed phases, one from OQMD.", "No lower state came from starting with parallel spins."]}, "run_times": {"relaxation_and_ground_state": ["The learned potential PET-MAD, first guess at the structure, which DFT may not use (12 atoms): 11 s on 4 vCPUs (AMD EPYC).", "Our DFT code, r²SCAN single point, 4 runs (12 atoms): from 12 s (54 k-points, spin-polarised) to 23 s (144 k-points, spin-polarised, light settings) on 4 vCPUs (AMD EPYC), summing to 61 s.", "Our DFT code, r²SCAN single point (12 atoms, 400 k-points): 9 s on 16 vCPUs (AMD EPYC).", "Our DFT code, r²SCAN relaxation (12 atoms, 168 k-points, 5 steps): 11 s on 16 vCPUs (Intel Xeon).", "Our DFT code, r²SCAN single point with band energies (12 atoms, 192 k-points, bands at 198 k-points): 12 s on 16 vCPUs (AMD EPYC).", "Our DFT code, r²SCAN single point with density of states (12 atoms, 108 k-points, 864-point k-mesh for the density of states): 11 s on 16 vCPUs (AMD EPYC).", "Our DFT code, r²SCAN+SOC single point with density of states (12 atoms, 108 k-points, 864-point k-mesh for the density of states): 41 s on 16 vCPUs (AMD EPYC).", "Together these used 27 vCPU-minutes."]}}